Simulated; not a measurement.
{"formula": "Fe32O35", "space_group": "P1", "property": "a calculation that gave no result", "of": {"calculation": "relaxation and ground state"}, "method": {"name": "r²SCAN+U (U = 2.5 eV on Fe)", "program": "dft"}, "structure": {"cell": {"a": 3.1, "b": 13.411, "c": 18.497, "alpha": 105.17, "beta": 94.6, "gamma": 96.61}, "sites": [["Fe", "1a", 0, 0, 0], ["Fe", "1a", 0.0155, 0.9029, 0.1401], ["Fe", "1a", 0.0761, 0.7297, 0.431], ["Fe", "1a", 0.097, 0.6313, 0.5711], ["Fe", "1a", 0.1211, 0.5492, 0.7042], ["Fe", "1a", 0.1712, 0.4749, 0.8562], ["Fe", "1a", 0.1902, 0.3735, 0.0006], ["Fe", "1a", 0.2141, 0.2877, 0.1318], ["Fe", "1a", 0.2474, 0.2157, 0.2861], ["Fe", "1a", 0.2761, 0.1291, 0.4279], ["Fe", "1a", 0.3093, 0.0436, 0.5682], ["Fe", "1a", 0.3306, 0.9593, 0.7131], ["Fe", "1a", 0.3532, 0.87, 0.857], ["Fe", "1a", 0.3913, 0.7866, 0.0007], ["Fe", "1a", 0.4368, 0.7123, 0.1521], ["Fe", "1a", 0.459, 0.6335, 0.2853], ["Fe", "1a", 0.4766, 0.5297, 0.424], ["Fe", "1a", 0.5413, 0.3553, 0.7128], ["Fe", "1a", 0.5597, 0.2734, 0.8549], ["Fe", "1a", 0.6174, 0.1001, 0.146], ["Fe", "1a", 0.645, 0.0003, 0.2835], ["Fe", "1a", 0.6627, 0.9177, 0.4172], ["Fe", "1a", 0.6979, 0.8412, 0.5686], ["Fe", "1a", 0.7422, 0.759, 0.7139], ["Fe", "1a", 0.7667, 0.6727, 0.8572], ["Fe", "1a", 0.7851, 0.585, 0.0009], ["Fe", "1a", 0.8227, 0.4998, 0.1426], ["Fe", "1a", 0.8492, 0.4142, 0.281], ["Fe", "1a", 0.8856, 0.3351, 0.4362], ["Fe", "1a", 0.9065, 0.2585, 0.5714], ["Fe", "1a", 0.9346, 0.156, 0.7113], ["Fe", "1a", 0.97, 0.0779, 0.8652], ["O", "1a", 0.0328, 0.3145, 0.7884], ["O", "1a", 0.0451, 0.399, 0.6542], ["O", "1a", 0.0742, 0.2385, 0.9133], ["O", "1a", 0.0933, 0.1319, 0.0787], ["O", "1a", 0.1515, 0.0645, 0.2168], ["O", "1a", 0.1716, 0.9848, 0.3625], ["O", "1a", 0.182, 0.8914, 0.5043], ["O", "1a", 0.2061, 0.7907, 0.6407], ["O", "1a", 0.259, 0.6311, 0.9262], ["O", "1a", 0.2643, 0.707, 0.781], ["O", "1a", 0.3069, 0.536, 0.0732], ["O", "1a", 0.3373, 0.4641, 0.2084], ["O", "1a", 0.3678, 0.3756, 0.3581], ["O", "1a", 0.3806, 0.2745, 0.4938], ["O", "1a", 0.3951, 0.1941, 0.6414], ["O", "1a", 0.4695, 0.1234, 0.7872], ["O", "1a", 0.4737, 0.0245, 0.9331], ["O", "1a", 0.5148, 0.8666, 0.1995], ["O", "1a", 0.5207, 0.9457, 0.0609], ["O", "1a", 0.5723, 0.6772, 0.4986], ["O", "1a", 0.5743, 0.763, 0.3694], ["O", "1a", 0.6219, 0.596, 0.6497], ["O", "1a", 0.6278, 0.5188, 0.7808], ["O", "1a", 0.6902, 0.4281, 0.9234], ["O", "1a", 0.7157, 0.3549, 0.0763], ["O", "1a", 0.7402, 0.2645, 0.2154], ["O", "1a", 0.7664, 0.1702, 0.3627], ["O", "1a", 0.7877, 0.0913, 0.4945], ["O", "1a", 0.829, 0.922, 0.788], ["O", "1a", 0.8363, 0.9956, 0.6449], ["O", "1a", 0.8765, 0.836, 0.929], ["O", "1a", 0.9108, 0.7374, 0.0665], ["O", "1a", 0.9264, 0.645, 0.2063], ["O", "1a", 0.9658, 0.563, 0.3565], ["O", "1a", 0.9842, 0.4958, 0.4833]], "relaxed_in": null, "starting_structure": "a calculated one from the Materials Project"}, "notes_on_the_results": {"notes": ["It was stopped before it finished."]}, "run_times": {"relaxation_and_ground_state": ["The learned potential PET-OMat, first guess at the structure, which DFT may not use (67 atoms): 14 s on 4 vCPUs (Intel Xeon).", "r²SCAN+U single point (67 atoms, 16 k-points, spin-polarised): 4.0 min on one H100 GPU.", "r²SCAN+U single point, 21 runs (67 atoms, spin-polarised, light settings): from 28 min (48 k-points) to 56 min (56 k-points) on 16 vCPUs, summing to 13 h.", "r²SCAN+U single point, 9 runs (134 atoms, spin-polarised, light settings): from 72 min to 2.3 h (both of those: 28 k-points) on 32 vCPUs (AMD EPYC), summing to 15 h.", "r²SCAN+U single point, 3 runs (67 atoms, 16 k-points, spin-polarised): 7.8 to 39 min each on 4 vCPUs, summing to 54 min.", "r²SCAN+U single point, 2 runs (67 atoms, 160 k-points, spin-polarised): 13 to 38 min each on 32 vCPUs.", "r²SCAN+U search for the lowest filling of the orbitals, with its SCF unconverged, 2 runs (67 atoms, spin-polarised, light settings): 36 min (5 k-points) and 72 min (6 k-points) on 4 vCPUs.", "r²SCAN+U relaxation, 3 runs (67 atoms, spin-polarised): from 34 s (24 k-points, 14 steps) to 1.9 min (64 k-points, 19 steps) on one H100 GPU, summing to 4.4 min.", "r²SCAN+U relaxation (67 atoms, 160 k-points, spin-polarised, 12 steps): 44 min on 32 vCPUs (AMD EPYC).", "r²SCAN+U single point, 7 runs (134 atoms, spin-polarised, light settings): from 13 min to 27 min (both of those: 24 k-points) on 32 vCPUs (AMD EPYC), summing to 2.3 h.", "r²SCAN+U single point, 49 runs (light settings): from 98 s (67 atoms, 48 k-points) to 63 min (134 atoms, 24 k-points, spin-polarised) on 16 vCPUs (AMD EPYC), summing to 11 h.", "r²SCAN+U single point, with its SCF unconverged, 2 runs (134 atoms, 24 k-points, spin-polarised, light settings): 86 min to 2.4 h each on 32 vCPUs (AMD EPYC).", "r²SCAN+U single point, out of memory (134 atoms, 24 k-points, spin-polarised, light settings): 23 s on 32 vCPUs (AMD EPYC).", "Together these used 1125 vCPU-hours and 8.4 min of an H100."]}}